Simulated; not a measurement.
{"formula": "La4AcN5", "space_group": "Immm", "property": "spin–orbit splittings at the band edges", "method": {"name": "r²SCAN with spin–orbit coupling", "program": "dft", "known_error": "In our tests on 11 semiconductors with no atom heavier than tellurium, r²SCAN's split-off energies were typically 5% under the measured ones (in Carrier and Wei, arXiv:cond-mat/0403409), while its gaps are usually too narrow, and its spin splittings have had only one test against measurement (Sakano et al., arXiv:1205.3005)."}, "notes": ["The bands, and so the gap, were made self-consistent with spin–orbit coupling, with no atom moved."], "caution": "The crystal's structure or ground state is in some doubt; see the notes after the results.", "values": {"r²SCAN_gap_without_the_coupling_eV": 0.08, "r²SCAN_gap_with_the_coupling_eV": 0.0}, "structure": {"cell": {"a": 3.781, "b": 5.353, "c": 18.934}, "sites": [["La", "4i", 0, 0, 0.2005], ["La", "4i", 0, 0, 0.3977], ["Ac", "2a", 0, 0, 0], ["N", "2d", 0.5, 0, 0.5], ["N", "4j", 0.5, 0, 0.1057], ["N", "4j", 0.5, 0, 0.3025]], "relaxed_in": "r²SCAN", "starting_structure": "a calculated one from the Alexandria database"}, "ground_state": {"method": "r²SCAN", "program": "dft", "energy_above_hull_meV_per_atom": 18, "magnetic_order": "none"}, "notes_on_the_results": {"notes": ["With the coupling any gap is under 0.05 eV in this functional, so there are no band edges to tell of.", "HSE06 with the coupling keeps a gap, of 0.47 eV.", "The remaining notes are on the crystal's structure and ground state.", "In r²SCAN, a gap as narrow as this crystal's is often half the real one, or less.", "Spin–orbit coupling takes the ground state's density of states at the Fermi level from 0.00 to 0.03 per eV per atom."]}, "run_times": {"this_property": ["r²SCAN+SOC single point with band energies (10 atoms, 200 k-points, with a search for the band edges over many further k-points): 3.1 min on 16 vCPUs (Intel Xeon)."]}}